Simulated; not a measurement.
{"formula": "Y2Zr4Al3N3", "space_group": "C2/c", "property": "electric field gradients and quadrupole couplings", "method": {"name": "r²SCAN", "program": "dft", "known_error": "In our tests on 74 crystals, 83 quadrupole couplings of various elements lay typically 10% from the measured ones, and within 25% four times in five, though small ones can be far off."}, "notes": ["The gradients are for atoms at rest. Vzz is the tensor's principal value of largest size. A coupling is the size of eQVzz/h, for the isotope's tabulated quadrupole moment Q (Stone, IAEA, INDC(NDS)-0833, 2021). A site's number counts its element's sites in the structure's order."], "caution": "Some of these results are doubtful; see the notes after them.", "values": {"sites": {"Y": {"Vzz_1e21_V_per_m2": 5.12, "asymmetry": 0.09}, "Zr1": {"Vzz_1e21_V_per_m2": 2.05, "asymmetry": 0.16, "isotope": "91Zr", "quadrupole_coupling_size_MHz": 8.74, "highest_NQR_line_MHz": 2.61}, "Zr2": {"Vzz_1e21_V_per_m2": 2.15, "asymmetry": 0.11, "isotope": "91Zr", "quadrupole_coupling_size_MHz": 9.13, "highest_NQR_line_MHz": 2.73}, "Al1": {"Vzz_1e21_V_per_m2": -3.97, "asymmetry": 0.35, "Vzz_axis": "at 90° to its shortest bond (to Al)", "isotope": "27Al", "quadrupole_coupling_size_MHz": 14.1, "highest_NQR_line_MHz": 4.12}, "Al2": {"Vzz_1e21_V_per_m2": -4.05, "asymmetry": 0.36, "Vzz_axis": "at 89° to its shortest bond (to Al)", "isotope": "27Al", "quadrupole_coupling_size_MHz": 14.4, "highest_NQR_line_MHz": 4.21}, "N1": {"Vzz_1e21_V_per_m2": 0.9, "asymmetry": 0.2, "isotope": "14N", "quadrupole_coupling_size_MHz": 0.443, "highest_NQR_line_MHz": 0.355}, "N2": {"Vzz_1e21_V_per_m2": -0.75, "asymmetry": 0.07, "isotope": "14N", "quadrupole_coupling_size_MHz": 0.373, "highest_NQR_line_MHz": 0.286}}}, "structure": {"cell": {"a": 9.97, "b": 5.755, "c": 14.889, "beta": 103.06}, "sites": [["Y", "8f", 0.0455, 0.0813, 0.8941], ["Zr", "8f", 0.1101, 0.4105, 0.0811], ["Zr", "8f", 0.226, 0.419, 0.419], ["Al", "4e", 0, 0.4332, 0.25], ["Al", "8f", 0.2419, 0.1572, 0.2506], ["N", "4c", 0.25, 0.25, 0], ["N", "8f", 0.0837, 0.2509, 0.5]], "relaxed_in": "r²SCAN", "starting_structure": "a calculated one from the Open Quantum Materials Database"}, "ground_state": {"method": "r²SCAN", "program": "dft", "energy_above_hull_meV_per_atom": 31, "magnetic_order": "none"}, "notes_on_the_results": {"notes": ["By Löwdin's projections, Al1's p orbital along the axis of Vzz holds 1.06 electrons, and the two across it 0.73 each on average; Al2's p orbital along the axis of Vzz holds 1.05 electrons, and the two across it 0.73 each on average. These counts move charge from anions to cations, so they compare only between sites with like neighbours, and to about 0.03 electron. In our tests such counts followed large changes of a gradient, but not always those of about 10%.", "At Y, Zr1, Zr2, N1 and N2, a coarser mesh of k-points may change the gradient by up to a quarter, or by 0.04 × 10²¹ V/m² where it is small."]}, "run_times": {"this_property": ["r²SCAN single point with electric field gradients, 2 runs (24 atoms): 28 s (243 k-points) and 57 s (484 k-points) on 16 vCPUs (Intel Xeon).", "r²SCAN single point (24 atoms, 243 k-points): 18 s on 16 vCPUs (AMD EPYC).", "Together these used 27 vCPU-minutes."]}}